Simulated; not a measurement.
{"formula": "CrO2F2", "space_group": "P2_1/c", "property": "surface energy and band edges", "of": {"face": "(0 0 1)", "termination": "F, with O at 0.95 Å beneath it as cut"}, "method": {"name": "r²SCAN+rVV10 on a slab, with HSE06 for the band edges that are marked so", "program": "dft", "known_error": "In our tests on ten faces, ionisation energies were on average 0.4 eV off in HSE06 and 0.8 in r²SCAN, and up to 1.1 and 1.7 too low (MgO), and seven faces' affinities 0.3 and 0.4 eV off on average, and up to 0.9 and 1.2; the surface energy is untested."}, "notes": ["The slab has no spin, so any moment that Cr would take up at the face is left out.", "The band edges are the crystal's own, and leave out the face's states in the gap.", "Layers, chains or molecules can stay where the learned potential left them, with forces under the limit, so the outer atoms' moves are unsure.", "The cut isn't flat, but goes round some atoms.", "The cut breaks 7.2 Cr–F (2.38 Å) bonds per nm², for the two new faces together.", "The slab is bare and stoichiometric. A learned potential (PET-OMat) chose its cut and starting positions, from which r²SCAN+rVV10 relaxed it, with its middle held. A reconstruction may have been missed.", "The remaining notes are on the crystal's structure and ground state.", "In a chromate or an alkali metal's vanadate, the gap in r²SCAN+rVV10 can be too wide, as four were by 15 to 23% in our tests."], "caution": "Some of these results are doubtful; see the notes after them.", "structure": {"cell": {"a": 5.717, "b": 4.853, "c": 8.823, "beta": 93.06}, "sites": [["Cr", "4e", 0.1924, 0.0574, 0.3749], ["O", "4e", 0.305, 0.1755, 0.9409], ["O", "4e", 0.3969, 0.6126, 0.8134], ["F", "4e", 0.0457, 0.1759, 0.2056], ["F", "4e", 0.1527, 0.6398, 0.0474]], "relaxed_in": "r²SCAN+rVV10", "starting_structure": "a measured one from the Crystallography Open Database", "slab": {"atoms": 60, "thickness_A": 26.4, "surface_cell": {"a": 4.85, "b": 5.72, "gamma": 90.0}}}, "values": {"surface_energy_J_per_m2": 0.17, "ionisation_energy_eV": 9.3, "electron_affinity_eV": 6.44, "ionisation_energy_hse06_eV": 10.24, "electron_affinity_hse06_eV": 6.03, "gap_at_face_eV": 2.75, "filled_surface_states_above_valence_top_eV": 0.12, "tensile_surface_stress_averaged_over_directions_N_per_m": -0.2, "outer_atoms_move_out_from_slab_middle_A": {"F": 0.21}}, "ground_state": {"method": "r²SCAN+rVV10", "program": "dft", "energy_above_hull_meV_per_atom": 115, "magnetic_order": "none"}, "notes_on_the_results": {"notes": ["Relaxing moves O atoms by up to 1.7 Å, so the values are of a face that has rearranged, and may no longer end as it was cut.", "Another cut of this face gives 0.16 J/m².", "The remaining notes are on the crystal's structure and ground state.", "Started from a learned potential's guess instead, DFT relaxes the crystal into another form, with space group P2_1/c and 13.88 Å³ per atom, which is 10 meV per atom lower, and which the energy above the hull doesn't count."]}, "run_times": {"this_property": ["The learned potential PET-OMat, first guess at the structure, which DFT may not use (20 atoms): 15 s on 4 vCPUs (Intel Xeon).", "The learned potential PET-OMat, screening and relaxations of candidate slabs, 4 runs: from 3.0 min (at most 128 atoms, 1 face) to 15 min (at most 128 atoms, 14 faces) on 16 vCPUs (AMD EPYC), summing to 32 min.", "r²SCAN+rVV10 relaxation in a fixed cell, 10 runs (cell with vacuum): from 21 s (40 atoms, 8 k-points, 5 steps) to 66 s (100 atoms, 8 k-points, 6 steps) on 16 vCPUs (AMD EPYC), summing to 6.3 min.", "r²SCAN+rVV10 single point, 14 runs: from 6 s (20 atoms, 75 k-points) to 39 s (100 atoms, 10 k-points, cell with vacuum) on 16 vCPUs (AMD EPYC), summing to 4.3 min.", "r²SCAN+rVV10 single point, 4 runs: from 10 s (20 atoms, 60 k-points) to 23 s (40 atoms, 6 k-points, cell with vacuum) on 4 vCPUs (AMD EPYC), summing to 64 s.", "r²SCAN+rVV10 single point with band energies, 5 runs (cell with vacuum): from 32 s (60 atoms, 15 k-points, bands at 22 k-points) to 79 s (100 atoms, 10 k-points, bands at 22 k-points) on 16 vCPUs (AMD EPYC), summing to 4.2 min.", "r²SCAN+rVV10 single point with band energies, 2 runs (20 atoms, bands at 1 k-point): 10 s (32 k-points) and 12 s (48 k-points) on 4 vCPUs (AMD EPYC).", "HSE06 single point with band energies (20 atoms, 48 k-points, bands at 3 k-points): 26 s on 16 vCPUs (AMD EPYC).", "HSE06 single point, 5 runs (cell with vacuum): from 35 s (40 atoms, 6 k-points) to 1.9 min (60 atoms, 6 k-points) on 16 vCPUs (AMD EPYC), summing to 4.4 min.", "Together these used 14 vCPU-hours.", "These runs were for 5 cuts of its faces together."]}}